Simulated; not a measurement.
{"formula": "Dy2VO5", "space_group": "P2_1/c", "property": "infrared spectrum", "method": {"name": "r²SCAN+U (U = 1 eV on V), from the harmonic vibrations at Γ and the Born charges, with those charges from Berry phases, and with the electronic permittivity in HSE06", "program": "our DFT code", "known_error": "In our tests of r²SCAN on 200 measured infrared and Raman lines of 41 crystals, half of the frequencies were within 1.6% and nine in ten within 7%, soft ones worst, but no intensity was compared with a measurement; none of those tests used our PAW files with 4f in the core or was on a magnet."}, "notes": ["In our tests HSE06's electronic permittivity was 5% below the measured one in MnO, and 7 to 25% below PBEsol+U's in four oxides.", "By symmetry, the optical modes are 24Ag + 24Bg, seen in Raman spectra alone; and 23Au + 22Bu, seen in infrared spectra alone.", "Only a few kinds of bond are examined in naming a mode's motion, so it may also stretch others.", "The lines are at their harmonic, transverse frequencies. Stability away from Γ wasn't calculated. Intensities are areas, averaged over directions and for a mole of the formula as it's written. A relative one has the largest as 100, and is null where symmetry forbids the line. Brackets give the direction of the field that is absorbed. Only the main shares of the kinetic energy are given.", "The remaining notes are on the crystal's structure and ground state.", "Dy is calculated as trivalent, with its 4f electrons held in the core, so their moment and levels are left out. Its PAW file is pslibrary's, regenerated with an added f projector that was set by agreement with VASP.", "r²SCAN+U can choose the wrong magnetic order, or give one to a crystal that really has none.", "A U can give moments to a compound with one d electron that really has none, as it does the metal SrVO₃, and VO₂, whose ions really pair."], "structure": {"cell": {"a": 9.171, "b": 7.018, "c": 6.703, "beta": 95.24}, "sites": [["Dy", "4e", 0.0287, 0.1184, 0.2325], ["Dy", "4e", 0.3484, 0.1476, -0.0413], ["V", "4e", 0.3075, 0.6023, -0.0386], ["O", "4e", 0.1095, 0.6421, 0.9567], ["O", "4e", 0.1042, 0.1193, 0.9104], ["O", "4e", 0.2789, 0.0829, 0.2666], ["O", "4e", 0.3775, 0.0671, 0.6391], ["O", "4e", 0.3982, 0.6757, 0.4841]], "relaxed_in": "r²SCAN+U (U = 1 eV on V)", "starting_structure": "a calculated one from the Materials Project"}, "values": {"infrared_active_lines": 45, "strongest_line_cm-1": 702, "its_intensity_km_per_mol": 1548, "total_intensity_km_per_mol": 7962, "highest_polar_longitudinal_frequency_cm-1": 862, "lines": [{"frequency_cm-1": 63, "symmetry": "Ag", "relative_intensity": null, "raman_active": true, "kinetic_energy": "Dy 72%, V 16%"}, {"frequency_cm-1": 79, "symmetry": "Bg", "relative_intensity": null, "raman_active": true, "kinetic_energy": "Dy 76%"}, {"frequency_cm-1": 84, "symmetry": "Au (∥ b)", "relative_intensity": 0, "raman_active": false, "kinetic_energy": "Dy 88%"}, {"frequency_cm-1": 86, "symmetry": "Bu (⊥ b)", "relative_intensity": 1, "raman_active": false, "kinetic_energy": "Dy 87%"}, {"frequency_cm-1": 91, "symmetry": "Ag", "relative_intensity": null, "raman_active": true, "kinetic_energy": "Dy 96%"}, {"frequency_cm-1": 92, "symmetry": "Au (∥ b)", "relative_intensity": 0, "raman_active": false, "kinetic_energy": "Dy 91%"}, {"frequency_cm-1": 98, "symmetry": "Bu (⊥ b)", "relative_intensity": 4, "raman_active": false, "kinetic_energy": "Dy 72%, O 16%"}, {"frequency_cm-1": 99, "symmetry": "Bg", "relative_intensity": null, "raman_active": true, "kinetic_energy": "Dy 81%"}, {"frequency_cm-1": 102, "symmetry": "Ag", "relative_intensity": null, "raman_active": true, "kinetic_energy": "Dy 93%"}, {"frequency_cm-1": 115, "symmetry": "Bg", "relative_intensity": null, "raman_active": true, "kinetic_energy": "Dy 52%, O 24%, V 23%"}, {"frequency_cm-1": 116, "symmetry": "Au (∥ b)", "relative_intensity": 0, "raman_active": false, "kinetic_energy": "Dy 86%"}, {"frequency_cm-1": 123, "symmetry": "Ag", "relative_intensity": null, "raman_active": true, "kinetic_energy": "Dy 96%"}, {"frequency_cm-1": 127, "symmetry": "Au (∥ b)", "relative_intensity": 0, "raman_active": false, "kinetic_energy": "Dy 61%, V 27%"}, {"frequency_cm-1": 133, "symmetry": "Au (∥ b)", "relative_intensity": 0, "raman_active": false, "kinetic_energy": "Dy 76%"}, {"frequency_cm-1": 134, "symmetry": "Bg", "relative_intensity": null, "raman_active": true, "kinetic_energy": "Dy 56%, V 32%"}, {"frequency_cm-1": 136, "symmetry": "Bg", "relative_intensity": null, "raman_active": true, "kinetic_energy": "Dy 87%"}, {"frequency_cm-1": 136, "symmetry": "Ag", "relative_intensity": null, "raman_active": true, "kinetic_energy": "Dy 83%"}, {"frequency_cm-1": 142, "symmetry": "Bu (⊥ b)", "relative_intensity": 4, "raman_active": false, "kinetic_energy": "Dy 82%"}, {"frequency_cm-1": 150, "symmetry": "Ag", "relative_intensity": null, "raman_active": true, "kinetic_energy": "Dy 69%, O 19%"}, {"frequency_cm-1": 158, "symmetry": "Bg", "relative_intensity": null, "raman_active": true, "kinetic_energy": "O 48%, Dy 46%"}, {"frequency_cm-1": 159, "symmetry": "Au (∥ b)", "relative_intensity": 0, "raman_active": false, "kinetic_energy": "O 41%, Dy 34%, V 26%"}, {"frequency_cm-1": 161, "symmetry": "Bu (⊥ b)", "relative_intensity": 5, "raman_active": false, "kinetic_energy": "O 42%, Dy 29%, V 29%"}, {"frequency_cm-1": 170, "symmetry": "Ag", "relative_intensity": null, "raman_active": true, "kinetic_energy": "V 46%, Dy 31%, O 23%"}, {"frequency_cm-1": 172, "symmetry": "Au (∥ b)", "relative_intensity": 0, "raman_active": false, "kinetic_energy": "O 69%, V 17%"}, {"frequency_cm-1": 180, "symmetry": "Ag", "relative_intensity": null, "raman_active": true, "kinetic_energy": "O 49%, V 29%, Dy 22%"}, {"frequency_cm-1": 180, "symmetry": "Bg", "relative_intensity": null, "raman_active": true, "kinetic_energy": "Dy 52%, O 27%, V 21%"}, {"frequency_cm-1": 187, "symmetry": "Bu (⊥ b)", "relative_intensity": 7, "raman_active": false, "kinetic_energy": "Dy 70%, O 26%"}, {"frequency_cm-1": 198, "symmetry": "Bu (⊥ b)", "relative_intensity": 18, "raman_active": false, "kinetic_energy": "Dy 45%, O 35%, V 21%"}, {"frequency_cm-1": 204, "symmetry": "Au (∥ b)", "relative_intensity": 0, "raman_active": false, "kinetic_energy": "O 61%, V 26%"}, {"frequency_cm-1": 205, "symmetry": "Ag", "relative_intensity": null, "raman_active": true, "kinetic_energy": "O 94%", "motion": "bends VO₄ groups"}, {"frequency_cm-1": 207, "symmetry": "Bu (⊥ b)", "relative_intensity": 11, "raman_active": false, "kinetic_energy": "O 84%"}, {"frequency_cm-1": 208, "symmetry": "Bg", "relative_intensity": null, "raman_active": true, "kinetic_energy": "Dy 65%, O 25%"}, {"frequency_cm-1": 230, "symmetry": "Au (∥ b)", "relative_intensity": 31, "raman_active": false, "kinetic_energy": "O 56%, Dy 24%, V 20%", "motion": "stretches Dy–O"}, {"frequency_cm-1": 231, "symmetry": "Bu (⊥ b)", "relative_intensity": 11, "raman_active": false, "kinetic_energy": "O 70%, V 17%"}, {"frequency_cm-1": 239, "symmetry": "Bg", "relative_intensity": null, "raman_active": true, "kinetic_energy": "O 52%, Dy 37%"}, {"frequency_cm-1": 246, "symmetry": "Ag", "relative_intensity": null, "raman_active": true, "kinetic_energy": "O 64%, V 27%"}, {"frequency_cm-1": 255, "symmetry": "Bg", "relative_intensity": null, "raman_active": true, "kinetic_energy": "O 54%, V 32%"}, {"frequency_cm-1": 255, "symmetry": "Bu (⊥ b)", "relative_intensity": 10, "raman_active": false, "kinetic_energy": "O 58%, V 34%"}, {"frequency_cm-1": 261, "symmetry": "Au (∥ b)", "relative_intensity": 5, "raman_active": false, "kinetic_energy": "O 75%", "motion": "stretches Dy–O"}, {"frequency_cm-1": 270, "symmetry": "Bu (⊥ b)", "relative_intensity": 6, "raman_active": false, "kinetic_energy": "O 66%, V 27%"}, {"frequency_cm-1": 272, "symmetry": "Ag", "relative_intensity": null, "raman_active": true, "kinetic_energy": "O 60%, V 33%"}, {"frequency_cm-1": 278, "symmetry": "Au (∥ b)", "relative_intensity": 1, "raman_active": false, "kinetic_energy": "O 81%", "motion": "stretches Dy–O"}, {"frequency_cm-1": 279, "symmetry": "Bg", "relative_intensity": null, "raman_active": true, "kinetic_energy": "O 70%, V 18%", "motion": "stretches Dy–O"}, {"frequency_cm-1": 282, "symmetry": "Ag", "relative_intensity": null, "raman_active": true, "kinetic_energy": "O 77%, V 20%"}, {"frequency_cm-1": 293, "symmetry": "Bg", "relative_intensity": null, "raman_active": true, "kinetic_energy": "O 85%"}, {"frequency_cm-1": 297, "symmetry": "Au (∥ b)", "relative_intensity": 0, "raman_active": false, "kinetic_energy": "O 82%", "motion": "turns VO₄ groups"}, {"frequency_cm-1": 303, "symmetry": "Bu (⊥ b)", "relative_intensity": 10, "raman_active": false, "kinetic_energy": "O 72%, V 17%", "motion": "stretches Dy–O"}, {"frequency_cm-1": 313, "symmetry": "Bu (⊥ b)", "relative_intensity": 19, "raman_active": false, "kinetic_energy": "O 87%", "motion": "stretches Dy–O"}, {"frequency_cm-1": 322, "symmetry": "Au (∥ b)", "relative_intensity": 2, "raman_active": false, "kinetic_energy": "O 84%", "motion": "stretches Dy–O"}, {"frequency_cm-1": 326, "symmetry": "Bg", "relative_intensity": null, "raman_active": true, "kinetic_energy": "O 95%", "motion": "stretches Dy–O"}, {"frequency_cm-1": 330, "symmetry": "Ag", "relative_intensity": null, "raman_active": true, "kinetic_energy": "O 88%", "motion": "stretches Dy–O"}, {"frequency_cm-1": 335, "symmetry": "Ag", "relative_intensity": null, "raman_active": true, "kinetic_energy": "O 95%", "motion": "stretches Dy–O"}, {"frequency_cm-1": 341, "symmetry": "Bu (⊥ b)", "relative_intensity": 71, "raman_active": false, "kinetic_energy": "O 83%", "motion": "stretches Dy–O"}, {"frequency_cm-1": 350, "symmetry": "Bg", "relative_intensity": null, "raman_active": true, "kinetic_energy": "O 94%", "motion": "stretches Dy–O"}, {"frequency_cm-1": 352, "symmetry": "Ag", "relative_intensity": null, "raman_active": true, "kinetic_energy": "O 91%", "motion": "stretches Dy–O"}, {"frequency_cm-1": 355, "symmetry": "Au (∥ b)", "relative_intensity": 30, "raman_active": false, "kinetic_energy": "O 88%", "motion": "stretches Dy–O"}, {"frequency_cm-1": 366, "symmetry": "Bu (⊥ b)", "relative_intensity": 3, "raman_active": false, "kinetic_energy": "O 96%", "motion": "stretches Dy–O"}, {"frequency_cm-1": 371, "symmetry": "Bg", "relative_intensity": null, "raman_active": true, "kinetic_energy": "O 87%", "motion": "bends VO₄ groups"}, {"frequency_cm-1": 382, "symmetry": "Au (∥ b)", "relative_intensity": 2, "raman_active": false, "kinetic_energy": "O 90%", "motion": "bends VO₄ groups"}, {"frequency_cm-1": 388, "symmetry": "Ag", "relative_intensity": null, "raman_active": true, "kinetic_energy": "O 97%", "motion": "bends VO₄ groups"}, {"frequency_cm-1": 400, "symmetry": "Bg", "relative_intensity": null, "raman_active": true, "kinetic_energy": "O 97%", "motion": "bends VO₄ groups"}, {"frequency_cm-1": 402, "symmetry": "Au (∥ b)", "relative_intensity": 0, "raman_active": false, "kinetic_energy": "O 93%", "motion": "stretches Dy–O"}, {"frequency_cm-1": 411, "symmetry": "Bu (⊥ b)", "relative_intensity": 2, "raman_active": false, "kinetic_energy": "O 92%", "motion": "stretches Dy–O"}, {"frequency_cm-1": 413, "symmetry": "Bg", "relative_intensity": null, "raman_active": true, "kinetic_energy": "O 87%", "motion": "bends VO₄ groups"}, {"frequency_cm-1": 414, "symmetry": "Ag", "relative_intensity": null, "raman_active": true, "kinetic_energy": "O 95%", "motion": "stretches Dy–O"}, {"frequency_cm-1": 435, "symmetry": "Au (∥ b)", "relative_intensity": 10, "raman_active": false, "kinetic_energy": "O 94%", "motion": "stretches Dy–O"}, {"frequency_cm-1": 439, "symmetry": "Bg", "relative_intensity": null, "raman_active": true, "kinetic_energy": "O 90%", "motion": "stretches Dy–O"}, {"frequency_cm-1": 442, "symmetry": "Ag", "relative_intensity": null, "raman_active": true, "kinetic_energy": "O 91%", "motion": "bends VO₄ groups"}, {"frequency_cm-1": 467, "symmetry": "Ag", "relative_intensity": null, "raman_active": true, "kinetic_energy": "O 93%", "motion": "bends VO₄ groups"}, {"frequency_cm-1": 472, "symmetry": "Bu (⊥ b)", "relative_intensity": 6, "raman_active": false, "kinetic_energy": "O 96%", "motion": "bends VO₄ groups"}, {"frequency_cm-1": 481, "symmetry": "Bg", "relative_intensity": null, "raman_active": true, "kinetic_energy": "O 82%, V 17%", "motion": "bends VO₄ groups"}, {"frequency_cm-1": 488, "symmetry": "Bu (⊥ b)", "relative_intensity": 13, "raman_active": false, "kinetic_energy": "O 92%", "motion": "stretches Dy–O"}, {"frequency_cm-1": 502, "symmetry": "Au (∥ b)", "relative_intensity": 4, "raman_active": false, "kinetic_energy": "O 88%", "motion": "bends VO₄ groups"}, {"frequency_cm-1": 510, "symmetry": "Ag", "relative_intensity": null, "raman_active": true, "kinetic_energy": "O 97%", "motion": "stretches Dy–O"}, {"frequency_cm-1": 514, "symmetry": "Bu (⊥ b)", "relative_intensity": 4, "raman_active": false, "kinetic_energy": "O 96%", "motion": "stretches Dy–O"}, {"frequency_cm-1": 539, "symmetry": "Au (∥ b)", "relative_intensity": 3, "raman_active": false, "kinetic_energy": "O 96%", "motion": "stretches Dy–O"}, {"frequency_cm-1": 571, "symmetry": "Bg", "relative_intensity": null, "raman_active": true, "kinetic_energy": "O 97%", "motion": "stretches Dy–O"}, {"frequency_cm-1": 585, "symmetry": "Ag", "relative_intensity": null, "raman_active": true, "kinetic_energy": "O 85%", "motion": "stretches V–O antisymmetrically"}, {"frequency_cm-1": 598, "symmetry": "Au (∥ b)", "relative_intensity": 0, "raman_active": false, "kinetic_energy": "O 85%, V 15%", "motion": "stretches V–O antisymmetrically"}, {"frequency_cm-1": 602, "symmetry": "Bu (⊥ b)", "relative_intensity": 63, "raman_active": false, "kinetic_energy": "O 84%, V 16%", "motion": "stretches V–O antisymmetrically"}, {"frequency_cm-1": 618, "symmetry": "Bg", "relative_intensity": null, "raman_active": true, "kinetic_energy": "O 83%, V 16%", "motion": "stretches V–O antisymmetrically"}, {"frequency_cm-1": 622, "symmetry": "Bu (⊥ b)", "relative_intensity": 48, "raman_active": false, "kinetic_energy": "O 84%, V 15%", "motion": "stretches V–O antisymmetrically"}, {"frequency_cm-1": 640, "symmetry": "Bg", "relative_intensity": null, "raman_active": true, "kinetic_energy": "O 85%", "motion": "stretches V–O antisymmetrically"}, {"frequency_cm-1": 657, "symmetry": "Au (∥ b)", "relative_intensity": 0, "raman_active": false, "kinetic_energy": "O 85%", "motion": "stretches V–O antisymmetrically"}, {"frequency_cm-1": 695, "symmetry": "Ag", "relative_intensity": null, "raman_active": true, "kinetic_energy": "O 75%, V 25%", "motion": "stretches V–O antisymmetrically"}, {"frequency_cm-1": 702, "symmetry": "Au (∥ b)", "relative_intensity": 100, "raman_active": false, "kinetic_energy": "O 69%, V 31%", "motion": "stretches V–O antisymmetrically"}, {"frequency_cm-1": 724, "symmetry": "Bu (⊥ b)", "relative_intensity": 1, "raman_active": false, "kinetic_energy": "O 76%, V 24%", "motion": "stretches V–O antisymmetrically"}, {"frequency_cm-1": 724, "symmetry": "Ag", "relative_intensity": null, "raman_active": true, "kinetic_energy": "O 76%, V 23%", "motion": "stretches V–O antisymmetrically"}, {"frequency_cm-1": 773, "symmetry": "Bg", "relative_intensity": null, "raman_active": true, "kinetic_energy": "O 75%, V 24%", "motion": "stretches V–O antisymmetrically"}, {"frequency_cm-1": 783, "symmetry": "Bg", "relative_intensity": null, "raman_active": true, "kinetic_energy": "O 99%", "motion": "stretches V–O symmetrically"}, {"frequency_cm-1": 787, "symmetry": "Au (∥ b)", "relative_intensity": 3, "raman_active": false, "kinetic_energy": "O 97%", "motion": "stretches V–O"}, {"frequency_cm-1": 817, "symmetry": "Ag", "relative_intensity": null, "raman_active": true, "kinetic_energy": "O 97%", "motion": "stretches V–O"}, {"frequency_cm-1": 821, "symmetry": "Bu (⊥ b)", "relative_intensity": 3, "raman_active": false, "kinetic_energy": "O 92%", "motion": "stretches V–O"}]}, "ground_state": {"method": "r²SCAN+U", "program": "our DFT code", "energy_above_hull_meV_per_atom": 41, "magnetic_order_without_4f_moments": "antiferromagnetic"}, "notes_on_the_results": {"notes": ["The Born charges, as means over directions and each element's atoms, are 4.00 for Dy, 4.22 for V and −2.44 for O. A line's dipole needn't follow from the mean Born charges, since their principal values run from 2.83 to 5.32 for V and from −4.47 to −1.17 for O."]}, "run_times": {"this_property": ["Our DFT code, r²SCAN+U finite-difference Γ-point phonons with their ground state (32 atoms, 60 k-points, spin-polarised): 2.4 h on 16 vCPUs (Intel Xeon).", "Our DFT code, r²SCAN+U single point with Berry-phase polarisation, 49 runs (32 atoms, 144 k-points, spin-polarised): 79 s to 9.4 min each on 16 vCPUs, summing to 2.2 h.", "Our DFT code, HSE06 single point (32 atoms, 24 k-points, spin-polarised): 16 min on 16 vCPUs (Intel Xeon).", "Our DFT code, HSE06 DFPT permittivity and Born charges with their ground state (32 atoms, 24 k-points, spin-polarised): 44 min on 32 vCPUs (Intel Xeon).", "Together these used 101 vCPU-hours."]}}